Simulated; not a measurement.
{"fragment": "AlClI3", "formula": "AlClI3", "face": "Al₃Ti(110)", "about": "Part of a network of reactions for the thermal atomic layer deposition of Al3Ti on itself. The slab was cut from the crystal at rev-vdW-DF2's lattice (a = 3.833, c = 8.610 Å), and is 8.1 Å thick, with its lowest 57% of atoms held and Al outermost. In rev-vdW-DF2 it had the lowest surface energy of 23 endings of 9 low-index faces that aren't polar, each in its smallest cell, at chemical potentials midway between those of the film's equilibria with its two neighbouring solids. In rev-vdW-DF2's tests of this slab with Cl, CO and an adatom, a finer k-mesh than the energies' moved an energy of adsorption by up to 0.03 eV (1.9%), a wider cell (where the site was the same) by 0.007 eV (0.5%), and more held layers by 0.07 eV (4.5%), where the percentages are of those energies' mean size.", "method": "Plane-wave PAW DFT. rev-vdW-DF2 made the structures and vibrations, from starts that learned potentials proposed, and r²SCAN+rVV10, optB88-vdW and RPBE are single points on those structures. optB88-vdW is close kin to rev-vdW-DF2, so their agreement shows little, and RPBE has no dispersion, so it binds large fragments too weakly. A star marks what is adsorbed. Each fragment is alone in its cell on a clean face, where a film that grows is crowded and rough. Energies are electronic, with no zero-point energy unless they say so. The slab is Al66Ti18, with its lowest 48 atoms held, in a cell of 1.40 nm² by 27.5 Å, with a dipole correction. Its k-mesh is 2×2 shifted for structures and 3×3 shifted for energies, which are extrapolated from a Gaussian smearing of 0.2 eV. Each energy had a search for lower electronic states. rev-vdW-DF2's also tested for a magnet, and the other methods have spin only where it found one. Free molecules and solids were relaxed in rev-vdW-DF2 too, in cells and meshes of their own, and each method has one cutoff for them and the slab. Atoms count as bonded within 1.22 times the sum of their covalent radii plus 0.1 Å, and hollows of different stacking aren't told apart. Wavenumbers are with the slab held still, so by the reduced mass the stretch of a bond to one of its atoms is too low, by up to about half where that atom is much the lighter.", "search": "The learned potential PET-MAD relaxed 112 starts, which were made by docking it at random sites. It then tried 96 changes to the lowest. Another learned potential relaxed 144 more starts. DFT relaxed 6 of the proposed structures.", "known_errors": ["Against 9 binding energies of H, O and small molecules on Ru, Rh and Ir, derived from measurements, the mean absolute error was 0.33 eV (29% of the mean size) in rev-vdW-DF2, 0.49 (43%) in r²SCAN+rVV10, 0.33 (29%) in optB88-vdW and 0.29 (25%) in RPBE. In rev-vdW-DF2, all of them were too strong. RPBE's error is mostly that of NH₃ and two alkanes, which it binds too weakly or not at all. In rev-vdW-DF2, 7 differences between them of over 0.2 eV (0.61 on average) were 25% off, and 100% had the right sign. So rev-vdW-DF2 missed our pass mark (0.2 eV and 25%, with differences under 50% off and 85% right in sign). Trends between faces are barely tested. No measured case had a halogen, a precursor or a large ligand, or was on Mo or a compound.", "In all 26 whole reactions that were checked against tabulated enthalpies (of metal halides, carbonyls and RuO₄), all four methods put the way from the gaseous precursor to the film too far uphill, by a mean 1.6 to 1.9 eV a molecule (47% to 57% of the mean size). Their spread doesn't show this error, and how it's shared among the steps is unknown.", "A random 75 early fragments were searched again, about three times as hard and from another seed. In rev-vdW-DF2 that found a state over 0.1 eV lower (3% of a mean formation energy) in 6 of them, by at most 0.8 eV. The larger ones among them had had about 50 to 65 starts on PET-MAD, where later ones have 112."], "first_starts_that_became_something_else_on_PET-MAD": {"AlClI2* + I*": 45, "AlClI* + 2 I*": 30, "AlI3* + Cl*": 5, "AlI2* + Cl* + I*": 3}, "formation_energy_eV": {"reaction": "Al(solid) + HCl(g) + 3 HI(g) → AlClI3* + 2 H2(g)", "rev-vdW-DF2": -5.97, "r²SCAN+rVV10": -6.06, "optB88-vdW": -6.24, "RPBE": -4.39, "range": "1.85 eV, 33% of their mean size (0.27 eV without RPBE)", "signs": "agree"}, "in_rev-vdW-DF2": {"bonded": "Al to 4 Al and 1 Ti; I to 2 Al (×2)", "bonds_to_the_slab_Å": {"Al1–Ti(s)": [2.69], "Al1–Al(s)": [2.93, 2.93, 2.98, 2.98], "I3–Al(s)": [2.85, 2.88], "I5–Al(s)": [2.85, 2.88]}, "own_bonds_Å": {"Al1–Cl2": 2.18, "Al1–I4": 2.64}, "bader_charge_e": -1.78, "bader_charges_e": {"Al1": 1.02, "Cl2": -0.82, "I3": -0.65, "I4": -0.67, "I5": -0.65}, "work_function_eV": {"clean": 4.3, "with_it": 5.06}, "d_band_centre_of_the_bonded_atoms_when_clean_eV": 1.23, "largest_move_of_a_slab_atom_Å": 0.13, "wavenumbers_cm-1": "17 27 29 46 54 59 61 89 92 96 108 137 183 275 428", "poses_and_their_eV_above_it_on_the_structures_mesh": [["Al to 4 Al and 1 Ti; I to 2 Al (×2)", 0.0], ["I to 1 Al (×2)", 0.24], ["Cl to 1 Al; I to 1 Al (×2)", 0.31], ["I to 1 Al (×2)", 0.32]], "structure_Å": "Al1 0.00 0.00 1.48; Cl2 1.74 0.00 2.79; I3 0.08 -3.29 2.37; I4 -2.21 0.00 2.92; I5 0.07 3.29 2.37; Ti(s) 0.04 0.00 -1.21; Al(s) -1.35 -2.21 0.10; Al(s) 1.44 2.22 0.11; Al(s) 1.44 -2.22 0.10; Al(s) -1.35 2.21 0.10"}, "notes_on_the_results": {"doubts": ["It is 0.24 eV higher in rev-vdW-DF2 in the lowest pose found with no bond past the usual limit."]}, "run_times": ["a search for a fragment's poses with the learned potential PET-MAD (89 atoms): 451 s on 16 vCPUs (AMD EPYC).", "relaxations with a learned potential, and not DFT (89 atoms): 40 s on one shared H100.", "rev-vdW-DF2 relaxation of a slab, 7 runs (84 to 89 atoms): 22 to 617 s each on 16 vCPUs (AMD EPYC, Intel Xeon).", "rev-vdW-DF2 single point on a slab, with a search for lower electronic states, 3 runs (84 to 89 atoms): 15 to 457 s each on 16 vCPUs (AMD EPYC, Intel Xeon).", "r²SCAN+rVV10 single point on a slab, with a search for lower electronic states, 2 runs (84 to 89 atoms): 85 to 116 s each on 16 vCPUs (AMD EPYC).", "optB88-vdW single point on a slab, with a search for lower electronic states, 2 runs (84 to 89 atoms): 29 to 46 s each on 16 vCPUs (AMD EPYC).", "RPBE single point on a slab, with a search for lower electronic states, 2 runs (84 to 89 atoms): 21 to 73 s each on 16 vCPUs (AMD EPYC, Intel Xeon).", "rev-vdW-DF2 force constants of an adsorbate by finite differences in the DFT code (89 atoms): 451 s on 16 vCPUs (AMD EPYC)."]}